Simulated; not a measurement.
{"formula": "Sr3CaO4", "space_group": "Cmmm", "property": "core-level binding energy in X-ray photoemission", "of": {"line": "Sr 3d5/2"}, "method": {"name": "HSE06 without the valence electrons' spin–orbit coupling, with a core electron taken out of one atom in a supercell of 64 atoms, and the valence electrons relaxed (ΔSCF)", "program": "dft", "known_error": "In our tests without moments, this calculation in HSE06 put 15 measured lines of elements past Ti too low by 0.4 to 2.8 eV, so only differences between one element's crystals should be set against measurements."}, "notes": ["The hole leaves the supercell charged. The DFT code adds 0.58 eV for its periodic images, with the electrons' permittivity of 3.5 that it gives in r²SCAN.", "Counted from the valence band's top, an energy tells as much of that top as of the atom's charge, and a spectrum that is counted from the Fermi level would lie higher.", "The sites of Sr are numbered as the structure lists them, and a value without a site is the mean over its atoms.", "The energies are the calculation's own, with no measured line to set their scale. In the supercell, the DFT code's search for a lower state of the electrons was off. Satellites, vibrations and surfaces are left out.", "The remaining notes are on the crystal's structure and ground state.", "The gap in r²SCAN is typically 20 to 30% too narrow, by our tests."], "structure": {"cell": {"a": 7.181, "b": 10.146, "c": 3.587}, "sites": [["Sr", "2a", 0, 0, 0], ["Sr", "4f", 0.25, 0.25, 0.5], ["Ca", "2b", 0.5, 0, 0], ["O", "4h", 0.2589, 0, 0.5], ["O", "4i", 0, 0.2551, 0]], "relaxed_in": "r²SCAN", "starting_structure": "a calculated one from the Alexandria database"}, "values": {"binding_energy_from_the_valence_band_top_eV": 129.14, "binding_energy_from_the_valence_band_top_by_site_eV": {"Sr1": 129.5, "Sr2": 128.95}, "counted_from": "the valence band's top"}, "ground_state": {"method": "r²SCAN", "program": "dft", "energy_above_hull_meV_per_atom": 27, "magnetic_order": "none"}, "notes_on_the_results": {"notes": ["The same calculation in plain r²SCAN gives a mean of 131.19 eV. Part of that difference is the core's own, and alike in all of the element's crystals."]}, "run_times": {"this_property": ["HSE06 single point (8 atoms, 72 k-points): 10 s on 16 vCPUs (AMD EPYC).", "r²SCAN DFPT permittivity and Born charges with their ground state (8 atoms, 80 k-points, further k-points of its own for the field's response): 17 s on 4 vCPUs (AMD EPYC).", "pydefect, image-charge correction: 3 s on 4 vCPUs (AMD EPYC).", "HSE06 ΔSCF core-level binding energy from a ground state and a spin-polarised core-hole run, 2 runs (64 atoms, 9 k-points): 16 to 17 min each on 32 vCPUs (AMD EPYC).", "r²SCAN single point (8 atoms, 72 k-points): 6 s on 4 vCPUs (AMD EPYC).", "r²SCAN ΔSCF core-level binding energy from a ground state and a spin-polarised core-hole run, 2 runs (64 atoms, 9 k-points): 51 to 54 s each on 16 vCPUs (AMD EPYC).", "Together these used 18 vCPU-hours."]}}